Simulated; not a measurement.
{"formula": "GeO2", "space_group": "P4_12_12", "property": "point defect", "of": {"defect": "Al on Ge's site"}, "method": {"name": "HSE06 supercell at one k-point, with the atoms held where r²SCAN left them after a search in PBEsol, and corrected for its size", "program": "VASP 6.6.1, with our DFT code for the band gap and the permittivities, and pydefect 0.10.1 for the correction", "known_error": "Only two deep acceptors' levels were checked, which were 0.06 and 0.13 eV deeper than measured; it binds localised holes less deeply than our study in r²SCAN, by up to 2 eV in the widest gaps."}, "notes": ["Charges from +1 to −1 were calculated, in a supercell of 48 atoms whose images lie 10.0 Å apart. There, at one mean-value k-point, away from Γ, VASP relaxed eleven defect structures with PBEsol, and then, with r²SCAN, the best at each charge that the defect held. A relaxation stops, often at its first step in the second functional, once it is predicted to gain under 4 meV more in the first or 8 meV in the second, and that gain is counted. One that runs out of steps may have up to 50 meV left. The size correction (after Kumagai and Oba) uses a static permittivity of 4.7 to 5.7 by axis.", "Only the nearest neighbours are listed, so longer bonds may be left out.", "The remaining notes are on the crystal's structure and ground state.", "The gap in r²SCAN is typically 20 to 30% too narrow, by our tests."], "caution": "Some of these results are doubtful; see the notes after them.", "structure": {"cell": {"a": 4.98, "c": 7.11}, "sites": [["Ge", "4a", 0.1742, 0.1742, 0], ["O", "8b", 0.1671, 0.7742, 0.4573]], "relaxed_in": "r²SCAN", "starting_structure": "a calculated one from the Materials Project"}, "values": {"host_band_gap_eV": 5.45, "stable_charges": [0, -1], "further_charges_may_be_stable": true, "transition_levels": [{"charges": "0/-1", "above_valence_band_eV": 1.5, "below_conduction_band_eV": 3.94}]}, "ground_state": {"method": "r²SCAN", "program": "our DFT code", "energy_above_hull_meV_per_atom": 72, "magnetic_order": "none"}, "notes_on_the_results": {"notes": ["VASP then ran HSE06 on two of the defect's structures and on the perfect cell, with the atoms held. Those are the states that were stable in r²SCAN or might become so, and the hybrid hasn't tested any other charge. The valence-band top is the perfect cell's highest level, moved by r²SCAN's step from its k-point to the true top, and the gap of 5.4 eV is HSE06's by our DFT code.", "As the Fermi level rises through the gap, the defect's charge goes from 0 to −1. (0/−1) lies 1.50 eV above the valence-band top and 3.94 eV below the conduction-band bottom. No positive state was found to be stable in the gap (but no starting structure put a second hole into the first one's distortion).", "Counting from the valence-band top, the study from r²SCAN's energies, in the same gap, has (0/−1) at 2.38 eV. That study's energy at a charge of 0 isn't plain r²SCAN's, whose self-interaction tends to spread a carrier. The trapped hole's energy is taken from its orbital, as calculated in the same structure without that carrier.", "At a charge of −1, it has 4 O at 1.74 Å, where Ge had 4 O at 1.75 Å. At a charge of 0, with one unpaired electron and 80% of the atoms' spin on one O, it has 4 O at 1.71 to 1.88 Å, where Ge had 4 O at 1.75 Å.", "With self-interaction taken out, the study in r²SCAN traps a hole 2.38 eV from the valence-band top, at a charge of 0. Methods can differ by half an eV or more on such a carrier, even on one structure.", "HSE06 often makes so wide a gap too narrow, by a few tenths of an eV or, in the widest, by over 2 eV, so levels may lie further from one edge or both than is given, and one just inside the true gap may be missed.", "The remaining notes are on the crystal's structure and ground state.", "The crystal lies 72 meV per atom above another structure of this formula, one from the Materials Project in space group P4_2/mnm."]}, "run_times": {"this_property": ["Our DFT code, r²SCAN single point (12 atoms, 64 k-points): 4 s on 4 vCPUs (AMD EPYC 9R45).", "Our DFT code, HSE06 single point (12 atoms, 32 k-points): 11 s on 16 vCPUs (AMD EPYC).", "Our DFT code, r²SCAN single point with band energies (12 atoms, 108 k-points, bands at 4 k-points): 6 s on 4 vCPUs (Intel Xeon 6975P-C).", "Our DFT code, r²SCAN DFPT Γ-point phonons, permittivity and Born charges with their ground state (12 atoms, 64 k-points, further k-points of its own for the field's response): 24 s on 16 vCPUs (AMD EPYC).", "pydefect, finite-size charge corrections, 19 runs: 2 to 3 s each on 4 vCPUs (AMD EPYC), summing to 48 s.", "Its runs, timed or not, include those on the perfect crystal, and the semilocal search for the defect's structures."]}}